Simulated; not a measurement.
{"formula": "Al2O3", "crystal": "Al2O3", "space_group": "R-3c", "property": "how much a point defect lowers the lattice thermal conductivity", "of": {"defect": "H between the atoms", "charge": -1, "unpaired_electrons": 0, "masses_amu": {"H": 1.0}, "1e20_per_cm3_as_percent_of_the_atoms": 0.085}, "series": ["Defects between the atoms in Al2O3, at a charge of −1, as scatterers of heat", "H between the atoms in Al2O3, at each charge, as a scatterer of heat", "H between the atoms in different crystals, at a charge of −1, as a scatterer of heat"], "method": {"programs": "VASP 6.6.1 for the forces, phono3py 4.13 for three-phonon scattering and the Boltzmann equation, FourPhonon 1.3 for four-phonon scattering, and our own scripts for the sum over the three lowest branches, isotope scattering (by Tamura's formula), relaxations, force constants and T-matrix", "steps": ["The defect's spin and starting structure were taken from a separate search of ours in VASP, among several structures. By that search's energies in r²SCAN, set against HSE06's band edges, this is its stable charge for Fermi levels from 5.5 to 8.11 eV above the valence-band top, in a gap of 8.11 eV.", "It was relaxed in r²SCAN in supercells of 80 and 160 sites, and from r²SCAN's structure in HSE06 and in PBEsol in 80, each at that method's own lattice constants, in a uniform background charge. Its distances and stretching constants are given for the large supercell in r²SCAN, and for the small one in the other two.", "In each of those, force constants were calculated for the guest and its first neighbours, and for any far-moved or spin-bearing atoms and their neighbours, by moves of ±0.02 Å, with symmetry used for equivalent atoms. In r²SCAN's small supercell that was done for the nearest 15 atoms, out to about the second neighbours, and every method takes the outer ones' part from there. HSE06 and PBEsol take the change from the small supercell to the large one from r²SCAN. Further out, to about 8 Å, the change in the force constants comes from the defect's strain and the pure crystal's third-order constants.", "Each phonon's rate of scattering is the T-matrix's, which holds to all orders for one defect in an endless crystal (after Mingo and others, 2010). It's averaged over the defect's orientations, multiplied by the concentration, and added to the phonon's other rates. A rate that is given for a frequency is a weighted mean over the phonons within about 12% of it, each scaled to it as the fourth power (or within about 20% and as the square, for the pure crystal's). So near a sharp resonance it can be far from the rate at that very frequency. Mass and bonds interfere, so their separate parts don't add up to the whole. A resonance here is a frequency at which one scattering channel's phase shift rises through an odd multiple of π/2, where that channel scatters as strongly as it can. It may be sharp or very broad, and is counted only if the shift goes on by at least 0.1π before it falls back. The shifts are found with the crystal's spectrum smoothed over about 0.2% of its highest frequency, so a resonance that needs a sharper feature of that spectrum, such as a flat band's edge, isn't counted. In 200 tests on coarser grids of frequencies and wavevectors, 96% gave the same result within 3%. In the others the lowest resonance moved by up to 60%, or was found on only one grid.", "The pure crystal was relaxed in each method, at 0 K and with no thermal expansion. HSE06's was relaxed in r²SCAN with the hybrid's change in the forces and stress added, as found in a supercell of 80 atoms.", "Its harmonic force constants come from moving each atom by ±0.02 Å, in r²SCAN in a supercell of 160 atoms. HSE06's and PBEsol's are those, plus the method's own difference from r²SCAN in 80 atoms. Each supercell has one k-point, away from Γ, and a cutoff of 420 eV. The dipoles' long-range part has VASP's Born charges in PBEsol, and the electronic permittivity in r²SCAN from our DFT code. It's multiplied by 1.01 in HSE06 and 0.92 in PBEsol, as fitted to their distant force constants.", "Its third- and fourth-order constants were fitted to the forces in small, randomly shaken supercells, in r²SCAN and in PBEsol. HSE06 has no fit of its own. It takes r²SCAN's, with the third order multiplied by 0.99, the ratio of the two methods' cubic forces in one shaken supercell.", "The conductivity is the lattice's alone, with three-phonon, four-phonon and natural isotope scattering, and is a mean over directions unless one is named. Relaxation times were summed over a mesh of 2,535 wavevectors, except in the three lowest branches, which our own script summed over 6,000 distinct ones that crowd towards Γ. There the three- and four-phonon rates are interpolated, with the three-phonon ones near Γ calculated on meshes two and four times as fine. For longer waves than were calculated, both are taken to fall as the square of the frequency. What the full solution of the Boltzmann equation adds to the relaxation times' result was taken from a mesh of 441 wavevectors, and the tunnelling between branches was added."], "known_error": "This method missed our pass mark against measurements at 300 K. For 11 impurities that give few free carriers, r²SCAN's added thermal resistivity is typically off by a factor of 1.6, either way, where the mark was 1.5. The worst three are off by 2.5 to 3, and the conductivity itself typically by 22%. Of 21 pairs of their samples that differ clearly, 15 are in the right order. A twelfth impurity gave no result. No oxide or interstitial is in that check. It's much worse for dopants that give free carriers. For five in Si, 3C-SiC and GaN, the measured added resistivity is typically four times r²SCAN's, and can be far more, probably because the carriers' own scattering is left out. So these values aren't those of a crystal with that many free carriers. The change in the force constants is cut off beyond the nearest atoms, in every method alike. Against r²SCAN's own forces for a frozen sound wave, on ten dopants, that put the bonds' part of the scattering off by about 10% in the middle of the acoustic band, and by a typical factor of 1.5 (2.7 at worst) at the lowest frequencies tested, either way. Against published calculations of 12 defects, r²SCAN's added resistivity is within 40% for nine. For three shallow dopants it's about two to four times smaller than theirs, which we haven't explained."}, "results": {"r²SCAN": {"mean_conductivity_at_300_K_without_free_carriers_W_per_m_K": {"pure": 38.8, "1e17 per cm³": 38.8, "1e18 per cm³": 38.8, "1e19 per cm³": 38.1, "1e20 per cm³": 33.2, "1e21 per cm³": 19.9}, "defects_per_cm3_that_lower_it_by": {"a tenth": 6.2e+19, "half": "over 1e21"}, "with_1e20_defects_per_cm3": {"fall_at_300_K_percent": 14, "added_thermal_resistivity_at_300_K_m_K_per_kW": 4.3, "conductivity_at_300_K_with_part_of_the_scattering_W_per_m_K": {"the change of the bonds alone, as if the guest had no mass": 33.3}, "other_conductivities_W_per_m_K": {"across c, at 300 K": {"pure": 38.9, "with_defects": 33.4}, "along c, at 300 K": {"pure": 38.7, "with_defects": 32.9}, "at 200 K": {"pure": 76.0, "with_defects": 58.5}, "at 400 K": {"pure": 26.5, "with_defects": 23.8}, "at 600 K": {"pure": 16.7, "with_defects": 15.7}, "with boundaries that limit free paths to 20 nm, at 300 K": {"pure": 13.3, "with_defects": 11.6}, "with boundaries that limit free paths to 100 nm, at 300 K": {"pure": 22.5, "with_defects": 18.8}, "with boundaries that limit free paths to 1000 nm, at 300 K": {"pure": 32.2, "with_defects": 26.9}}, "below_which_half_of_the_heat_is_carried_by_relaxation_times_at_300_K": {"frequency_THz": {"pure": 5.1}, "free_path_nm": {"pure": 53}}, "mean_scattering_rates_of_phonons_at_300_K_per_ns": {"2 THz": {"by_the_defects": 0.72, "by_their_bonds_alone": 0.72, "in_the_pure_crystal": 33}, "3 THz": {"by_the_defects": 3.8, "by_their_bonds_alone": 3.8, "in_the_pure_crystal": 75}, "4 THz": {"by_the_defects": 13, "by_their_bonds_alone": 12, "in_the_pure_crystal": 130}, "6 THz": {"by_the_defects": 110, "by_their_bonds_alone": 110, "in_the_pure_crystal": 260}, "8 THz": {"by_the_defects": 120, "by_their_bonds_alone": 120, "in_the_pure_crystal": 360}, "12 THz": {"by_the_defects": 140, "by_their_bonds_alone": 140, "in_the_pure_crystal": 350}}}, "lowest_resonance": {"frequency_THz": 6.7}, "the_guest's_neighbours": [{"to": "2 Al", "distance_Å": 1.65, "stretching_constant_eV_per_Å2": 4.9}, {"to": "6 O", "distance_Å": 2.13, "stretching_constant_eV_per_Å2": 4.5}], "principal_stiffnesses_against_moving_that_atom_alone_eV_per_Å2": {"H": [6.9, 6.9, 17.6]}}, "HSE06": {"mean_conductivity_at_300_K_without_free_carriers_W_per_m_K": {"pure": 36.7, "1e17 per cm³": 36.7, "1e18 per cm³": 36.6, "1e19 per cm³": 36.0, "1e20 per cm³": 31.6, "1e21 per cm³": 19.1}, "defects_per_cm3_that_lower_it_by": {"a tenth": 6.7e+19, "half": "over 1e21"}, "with_1e20_defects_per_cm3": {"fall_at_300_K_percent": 14, "added_thermal_resistivity_at_300_K_m_K_per_kW": 4.4, "conductivity_at_300_K_with_part_of_the_scattering_W_per_m_K": {"the change of the bonds alone, as if the guest had no mass": 31.7}, "other_conductivities_W_per_m_K": {"across c, at 300 K": {"pure": 36.7, "with_defects": 31.7}, "along c, at 300 K": {"pure": 36.6, "with_defects": 31.4}, "at 200 K": {"pure": 71.3, "with_defects": 55.5}, "at 400 K": {"pure": 25.2, "with_defects": 22.7}, "at 600 K": {"pure": 15.9, "with_defects": 15.0}, "with boundaries that limit free paths to 20 nm, at 300 K": {"pure": 12.9, "with_defects": 11.2}, "with boundaries that limit free paths to 100 nm, at 300 K": {"pure": 21.5, "with_defects": 18.1}, "with boundaries that limit free paths to 1000 nm, at 300 K": {"pure": 30.5, "with_defects": 25.7}}, "below_which_half_of_the_heat_is_carried_by_relaxation_times_at_300_K": {"frequency_THz": {"pure": 5.1}, "free_path_nm": {"pure": 51}}, "mean_scattering_rates_of_phonons_at_300_K_per_ns": {"2 THz": {"by_the_defects": 0.77, "by_their_bonds_alone": 0.77, "in_the_pure_crystal": 35}, "3 THz": {"by_the_defects": 4.1, "by_their_bonds_alone": 4.0, "in_the_pure_crystal": 80}, "4 THz": {"by_the_defects": 13, "by_their_bonds_alone": 13, "in_the_pure_crystal": 140}, "6 THz": {"by_the_defects": 120, "by_their_bonds_alone": 120, "in_the_pure_crystal": 280}, "8 THz": {"by_the_defects": 120, "by_their_bonds_alone": 120, "in_the_pure_crystal": 380}, "12 THz": {"by_the_defects": 140, "by_their_bonds_alone": 140, "in_the_pure_crystal": 380}}}, "lowest_resonance": {"frequency_THz": 6.6}, "the_guest's_neighbours": [{"to": "2 Al", "distance_Å": 1.65, "stretching_constant_eV_per_Å2": 4.7}, {"to": "6 O", "distance_Å": 2.12, "stretching_constant_eV_per_Å2": 4.5}], "principal_stiffnesses_against_moving_that_atom_alone_eV_per_Å2": {"H": [6.6, 6.6, 17.4]}}, "PBEsol": {"mean_conductivity_at_300_K_without_free_carriers_W_per_m_K": {"pure": 35.9, "1e17 per cm³": 35.9, "1e18 per cm³": 35.8, "1e19 per cm³": 35.3, "1e20 per cm³": 31.3, "1e21 per cm³": 19.4}, "defects_per_cm3_that_lower_it_by": {"a tenth": 7.4e+19, "half": "over 1e21"}, "with_1e20_defects_per_cm3": {"fall_at_300_K_percent": 13, "added_thermal_resistivity_at_300_K_m_K_per_kW": 4.1, "conductivity_at_300_K_with_part_of_the_scattering_W_per_m_K": {"the change of the bonds alone, as if the guest had no mass": 31.4}, "other_conductivities_W_per_m_K": {"across c, at 300 K": {"pure": 36.1, "with_defects": 31.6}, "along c, at 300 K": {"pure": 35.5, "with_defects": 30.9}, "at 200 K": {"pure": 69.5, "with_defects": 55.3}, "at 400 K": {"pure": 24.7, "with_defects": 22.5}, "at 600 K": {"pure": 15.6, "with_defects": 14.7}, "with boundaries that limit free paths to 20 nm, at 300 K": {"pure": 12.7, "with_defects": 11.2}, "with boundaries that limit free paths to 100 nm, at 300 K": {"pure": 21.2, "with_defects": 18.0}, "with boundaries that limit free paths to 1000 nm, at 300 K": {"pure": 29.9, "with_defects": 25.6}}, "below_which_half_of_the_heat_is_carried_by_relaxation_times_at_300_K": {"frequency_THz": {"pure": 5.0}, "free_path_nm": {"pure": 49}}, "mean_scattering_rates_of_phonons_at_300_K_per_ns": {"2 THz": {"by_the_defects": 0.69, "by_their_bonds_alone": 0.69, "in_the_pure_crystal": 36}, "3 THz": {"by_the_defects": 3.6, "by_their_bonds_alone": 3.6, "in_the_pure_crystal": 81}, "4 THz": {"by_the_defects": 12, "by_their_bonds_alone": 12, "in_the_pure_crystal": 140}, "6 THz": {"by_the_defects": 98, "by_their_bonds_alone": 95, "in_the_pure_crystal": 280}, "8 THz": {"by_the_defects": 120, "by_their_bonds_alone": 120, "in_the_pure_crystal": 360}, "12 THz": {"by_the_defects": 140, "by_their_bonds_alone": 140, "in_the_pure_crystal": 380}}}, "lowest_resonance": {"frequency_THz": 7.0}, "the_guest's_neighbours": [{"to": "2 Al", "distance_Å": 1.67, "stretching_constant_eV_per_Å2": 4.6}, {"to": "6 O", "distance_Å": 2.13, "stretching_constant_eV_per_Å2": 4.0}], "principal_stiffnesses_against_moving_that_atom_alone_eV_per_Å2": {"H": [5.9, 5.9, 16.3]}}}, "agreement": "At 300 K, 1e20 of these defects per cm³ lower the mean conductivity by 14% in r²SCAN, 14% in HSE06 and 13% in PBEsol. So the methods agree closely on the added resistivity, whose largest value is 1.07 times the smallest. The lowest resonance is at 6.7 THz in r²SCAN, 6.6 THz in HSE06 and 7.0 THz in PBEsol.", "structure": {"host": {"cell_in_Å": {"r²SCAN": {"a": 4.754, "c": 12.98}, "HSE06": {"a": 4.751, "c": 12.973}, "PBEsol": {"a": 4.773, "c": 13.008}}, "sites_in_r²SCAN": [["Al", "12c", 0.0, 0.0, 0.1482], ["O", "18e", 0.3063, 0.0, 0.25]], "starting_structure": "a measured one from the Crystallography Open Database"}, "the_guest's_place_in_r²SCAN_as_fractions_of_the_cell": [0.333, 0.667, 0.167], "nearby_atoms_in_r²SCAN_in_Å_from_the_guest_with_x_along_a_and_y_in_the_plane_of_a_and_b": [["H", 0.0, 0.0, 0.0], ["Al", 0.0, 0.0, -1.65], ["Al", 0.0, 0.0, 1.65], ["O", 0.81, 1.61, -1.13], ["O", 0.99, -1.5, -1.13], ["O", -1.79, -0.1, -1.13], ["O", -0.99, 1.5, 1.13], ["O", -0.81, -1.61, 1.13], ["O", 1.79, 0.1, 1.13], ["Al", 2.41, 1.39, -0.23], ["Al", 0.0, 2.78, 0.23], ["Al", 2.41, -1.39, 0.23], ["Al", -2.41, -1.39, 0.23], ["Al", -2.41, 1.39, -0.23], ["Al", 0.0, -2.78, -0.23]]}, "notes": {"on all the methods": ["These values are for this defect alone, spread at random, with no clusters or precipitates. The higher concentrations may be far more than the crystal can dissolve.", "A charged defect comes with free carriers or with other defects that balance its charge, and their own scattering is left out, as is any heat that carriers conduct. For a shallow dopant, the free carriers can scatter more than the dopant does.", "The charge's pull on the ions is included only within the supercell. In 16 tests in r²SCAN, carrying it on to 11 Å by Coulomb's law typically raised the added resistivity by about 10% (from −4 to +21%), so it's probably a little low here, unless other charges screen that pull. The rates at the lowest frequencies typically rose by half, and at most nearly threefold, while some others fell. In 56 more tests it moved the lowest resonance by over 10% in about a tenth, and at most by a factor of two.", "Spin–orbit coupling is left out.", "In r²SCAN, the added resistivity at 1e20 per cm³ changes by 0.28% without the finest mesh of wavevectors, by relaxation times, and by 1.3% if the second neighbours' own force constants come from the strain alone.", "One of the pure crystal's shear moduli can be found from its long waves in two ways, which elasticity requires to agree. As speeds of sound, they differ by 7% in r²SCAN, probably from errors in the supercell's most distant force constants. ", "The pure crystal's own force constants and scattering rates were calculated once beforehand, in 304 core-hours, which the runs below leave out.", "VASP prints its BRMIX warning once in a charged cell's first, rough run, since that starts from neutral atoms' density. That one is harmless."]}, "run_times": ["r²SCAN relaxation in VASP, 2 runs (81 to 161 atoms): 239 to 569 s each on 16 vCPUs (AMD EPYC, Intel Xeon).", "r²SCAN force constants in VASP, 3 runs (81 to 161 atoms): 665 to 1,809 s each on 16 vCPUs (Intel Xeon).", "the change in the force constants, and the supercell's stability, 4 runs: 2 s each on 4 vCPUs (AMD EPYC, Intel Xeon).", "the T-matrix, and the Boltzmann equation in phono3py, 3 runs: 169 to 185 s each on 16 vCPUs (Intel Xeon).", "the scattering's phase shifts, for any resonances, 3 runs: 46 to 97 s each on 16 vCPUs (AMD EPYC).", "HSE06 relaxation in VASP (81 atoms): 527 s on 16 vCPUs (AMD EPYC).", "HSE06 force constants in VASP (81 atoms): 2,661 s on 16 vCPUs (AMD EPYC).", "PBEsol relaxation in VASP (81 atoms): 73 s on 16 vCPUs (Intel Xeon).", "PBEsol force constants in VASP (81 atoms): 264 s on 16 vCPUs (Intel Xeon)."]}